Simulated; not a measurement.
{"formula": "Sr2In2O5", "space_group": "C2/m", "property": "point defect", "of": {"defect": "In on Sr's site"}, "method": {"name": "HSE06 supercell at one k-point, with the atoms held where r²SCAN left them after a search in PBEsol, and corrected for its size", "program": "VASP 6.6.1, with our DFT code for the band gap and the permittivities, and pydefect 0.10.1 for the correction"}, "notes": ["Charges from +1 to −1 were calculated, in a supercell of 72 atoms whose images lie 10.6 Å apart. There, at one mean-value k-point, away from Γ, VASP relaxed eleven defect structures with PBEsol, and then, with r²SCAN, the best at each charge that the defect held. A relaxation stops, often at its first step in the second functional, once it is predicted to gain under 4 meV more in the first or 8 meV in the second, and that gain is counted. One that runs out of steps may have up to 50 meV left. The size correction (after Kumagai and Oba) uses a static permittivity of 10.8 to 18.6 by axis.", "Only the nearest neighbours are listed, so longer bonds may be left out.", "The remaining notes are on the crystal's structure and ground state.", "The gap of an oxide of Zn, Cd, In or tetravalent Sn in r²SCAN is often half the real one."], "caution": "Some of these results are doubtful; see the notes after them.", "structure": {"cell": {"a": 11.621, "b": 4.124, "c": 6.694, "beta": 123.84}, "sites": [["Sr", "4i", 0.3756, 0, 0.7252], ["In", "4i", 0.1117, 0, 0.8079], ["O", "2a", 0, 0, 0], ["O", "4i", 0.122, 0, 0.4998], ["O", "4i", 0.3497, 0, 0.0836]], "relaxed_in": "r²SCAN", "starting_structure": "a calculated one from the Alexandria database"}, "values": {"host_band_gap_eV": 3.03, "stable_charges": [1, 0], "further_charges_may_be_stable": true, "transition_levels": [{"charges": "+1/0", "above_valence_band_eV": 3.01, "below_conduction_band_eV": 0.02, "kind": "shallow donor"}]}, "ground_state": {"method": "r²SCAN", "program": "our DFT code", "energy_above_hull_meV_per_atom": 87, "magnetic_order": "none"}, "notes_on_the_results": {"notes": ["VASP then ran HSE06 on three of the defect's structures and on the perfect cell, with the atoms held. Those are the states that were stable in r²SCAN or might become so, and the hybrid hasn't tested any other charge. The valence-band top is the perfect cell's highest level, moved by r²SCAN's step from its k-point to the true top, and the gap of 3.0 eV is HSE06's by our DFT code.", "As the Fermi level rises through the gap, the defect's charge goes from +1 to 0. (+1/0) is shallow: no deeper state of its electron was found, and a hydrogen-like model with a calculated band mass of 0.3 free-electron masses binds it by roughly 0.022 eV. No negative state was found to be stable in the gap (but no starting structure put a second electron into the first one's distortion).", "Counting from the valence-band top, the study from r²SCAN's energies, in the same gap, has (+1/0) at 2.90 eV. That study's energy at a charge of 0 isn't plain r²SCAN's, whose self-interaction tends to spread a carrier. The trapped electron's energy is taken from its orbital, as calculated in the same structure without that carrier. Not all of that study's levels are settled.", "At a charge of +1, it has 7 O at 2.10 to 2.57 Å, where Sr had 7 O at 2.45 to 2.70 Å.", "A shallow level's depth isn't the hybrid's own, since the model takes its mass and permittivity from the study in r²SCAN. HSE06 often makes so wide a gap too narrow, by a few tenths of an eV or, in the widest, by over 2 eV, so levels may lie further from one edge or both than is given, and one just inside the true gap may be missed.", "The remaining notes are on the crystal's structure and ground state.", "Another structure of this formula, a measured one (COD 2002271) in space group Ima2, lies 41 meV per atom below the crystal."], "on_the_method": {"known_error": "This sort of defect wasn't checked systematically, but donors' levels deeper than 0.1 eV were 0.3 eV from measured ones on average, and anion vacancies' 0.5 eV."}}, "run_times": {"this_property": ["Our DFT code, r²SCAN single point (9 atoms, 72 k-points): 4 s on 4 vCPUs (AMD EPYC).", "Our DFT code, HSE06 single point with band energies (9 atoms, 72 k-points, bands at 3 k-points): 80 s on 16 vCPUs (Intel Xeon).", "Our DFT code, r²SCAN single point with band energies (9 atoms, 135 k-points, bands at 4 k-points): 4 s on 4 vCPUs (AMD EPYC).", "Our DFT code, r²SCAN DFPT Γ-point phonons, permittivity and Born charges with their ground state (9 atoms, 120 k-points, further k-points of its own for the field's response): 32 s on 16 vCPUs (AMD EPYC).", "pydefect, finite-size charge corrections, 15 runs: 2 to 3 s each on 4 vCPUs (AMD EPYC), summing to 31 s.", "Its runs, timed or not, include those on the perfect crystal, and the semilocal search for the defect's structures."]}}